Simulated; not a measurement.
{"formula": "TiTa2Fe3", "space_group": "P4/mmm", "property": "relaxed structure and formation energy", "method": {"name": "r²SCAN", "program": "dft", "known_error": "On magnetic metals in our tests, it missed measured formation enthalpies by 0.08 eV per atom and volumes by 2% on average. Its competing phases and elements may have used any of our builds. Put on one zero, their energies agreed within 0.13 meV per atom in nine of ten, but about one magnetic run in fifty ended in another state."}, "notes": ["A learned potential took the relaxation's first steps, and DFT finished it. No distortion of lower symmetry was looked for, except any that an order of spins or orbitals brings, so the crystal may be unstable against one.", "The values with spin–orbit coupling rest on a further run, with no atom moved and the spins started along c. All the others leave it out.", "The hull is built from a list of measured and predicted phases of these elements, in the same method. Most of those were relaxed by a learned potential and then loosely by DFT, which in a few left the potential's cell as it was.", "In our tests the cohesive energies of 22 transition metals missed by 0.4 eV per atom on average, and a compound carries its elements' errors in proportion.", "The states at the Fermi level are averaged over about 0.1 eV.", "A label such as Fe1 counts that element's sites, in the structure's order.", "The formation energy is relative to ω-Ti (lower in r²SCAN than its usual form), bcc Ta and ferromagnetic bcc Fe.", "Our list of phases has no other structure of this formula, so none was compared.", "r²SCAN puts the magnetic metals Cr, Fe and Co too low in energy beside many of their compounds, so one that has been made can seem unstable, most of all where that element is among its competing phases. In our tests, the formation energies of CoSb, Co₂P, Zr₂Co, HfCo₂, FeGe, FeSi and Cr₃Si lay about 0.1 to 0.2 eV per atom above measured ones, but those of Pt's alloys with Cr or Fe (CrPt₃, FePt, FePt₃ and Fe₃Pt) lay about as far below.", "r²SCAN can give a metal moments that are too large, or that the real one lacks, and can choose the wrong order."], "values": {"formation_energy_eV_per_atom": -0.103, "energy_above_hull_meV_per_atom": 40, "cohesive_energy_eV_per_atom": 5.87, "band_gap_eV": 0.0, "states_at_fermi_level_per_eV_per_atom": 0.55, "unenhanced_sommerfeld_coefficient_mJ_per_K2_per_mol_of_atoms": 1.29, "density_g_per_cm3": 11.42, "volume_Å3_per_atom": 13.99, "magnetic_order": "ferrimagnetic", "kind_of_order_is_decided_in_this_method": true, "net_moment_μB_per_formula_unit": 2.04, "formation_energy_with_spin_orbit_eV_per_atom": -0.111, "band_gap_with_spin_orbit_eV": 0.0, "states_at_fermi_level_with_spin_orbit_per_eV_per_atom": 0.58, "dimensions_of_bonding": 3, "is_polar": false, "nearest_neighbours_Å": {"Ta–Fe": 2.62, "Ti–Fe": 2.62}, "neighbours": {"Ti": "8 Fe at 2.62 Å, 2 Ta at 3.00 Å and 4 Ti at 3.04 Å", "Ta": "8 Fe (4 at 2.62 and 4 at 2.65 Å), 1 Ti at 3.00 Å and 5 Ta (4 at 3.04 and 1 at 3.10 Å)", "Fe1": "8 Ta at 2.65 Å and 6 Fe (4 at 3.04 and 2 at 3.05 Å)", "Fe2": "4 Ti at 2.62 Å, 4 Ta at 2.62 Å and 6 Fe (1 at 3.00, 4 at 3.04 and 1 at 3.05 Å)"}, "lowest_mixture_of_other_formulas": [{"formula": "TiFe2", "space_group": "Fd-3m", "share_of_atoms": 0.5, "formation_energy_eV_per_atom": -0.218, "structure_is_by_analogy": true}, {"formula": "Ta7Fe6", "space_group": "R-3m", "share_of_atoms": 0.361, "formation_energy_eV_per_atom": -0.089, "structure_is_from": "the Materials Project"}, {"formula": "Ta", "space_group": "P-42_1m", "share_of_atoms": 0.139, "formation_energy_eV_per_atom": -0.01, "lies_below_the_elements_reference": true, "structure_is_from": "the Materials Project"}], "energy_above_that_mixture_meV_per_atom": 40}, "structure": {"cell": {"a": 3.037, "c": 9.103}, "sites": [["Ti", "1a", 0, 0, 0], ["Ta", "2g", 0, 0, 0.3299], ["Fe", "1d", 0.5, 0.5, 0.5], ["Fe", "2h", 0.5, 0.5, 0.1647]], "relaxed_in": "r²SCAN", "before_relaxation": {"source": "a calculated one from the Alexandria database", "space_group": "P4/mmm", "cell": {"a": 3.026, "c": 9.123}, "sites": [["Ti", "1a", 0, 0, 0], ["Ta", "2g", 0, 0, 0.3293], ["Fe", "1d", 0.5, 0.5, 0.5], ["Fe", "2h", 0.5, 0.5, 0.162]]}}, "notes_on_the_results": {"notes": ["The TiFe₂ in the mixture lies 7 meV per atom below a measured form, which is in space group P6_3/mmc (COD 1539904)."]}, "run_times": {"relaxation_and_ground_state": ["The learned potential PET-OMat, first guess at the structure, which DFT may not use (6 atoms): 7 s on 4 vCPUs (AMD EPYC).", "r²SCAN single point, 4 runs (6 atoms, spin-polarised): from 13 s (324 k-points, light settings) to 26 s (384 k-points, light settings) on 4 vCPUs (AMD EPYC), summing to 76 s.", "r²SCAN relaxation (6 atoms, 432 k-points, spin-polarised, 6 steps): 27 s on 4 vCPUs (AMD EPYC).", "r²SCAN relaxation, 4 runs (spin-polarised): from 11 s (6 atoms, 392 k-points, 7 steps) to 33 s (12 atoms, 512 k-points, 4 steps) on 16 vCPUs (AMD EPYC), summing to 86 s.", "r²SCAN single point, 23 runs: from 6 s (6 atoms, 384 k-points, spin-polarised, light settings) to 26 s (12 atoms, 192 k-points, spin-polarised, light settings) on 4 vCPUs (AMD EPYC), summing to 5.9 min.", "r²SCAN single point, 3 runs (12 atoms, spin-polarised): from 9 s (200 k-points, light settings) to 21 s (512 k-points) on 16 vCPUs (AMD EPYC), summing to 40 s.", "r²SCAN single point with band energies (6 atoms, 1,024 k-points, bands at 234 k-points, spin-polarised): 14 s on 16 vCPUs (AMD EPYC).", "r²SCAN single point with density of states (6 atoms, 200 k-points, 1,600-point k-mesh for the density of states, spin-polarised): 22 s on 4 vCPUs (AMD EPYC).", "r²SCAN+SOC single point with density of states (6 atoms, 200 k-points, 1,600-point k-mesh for the density of states): 15 s on 16 vCPUs (AMD EPYC).", "Together these used 74 vCPU-minutes."]}}